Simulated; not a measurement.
{"formula": "Mg3Cu4Ga2", "space_group": "C2/m", "property": "relaxed structure and formation energy", "method": {"name": "r²SCAN", "program": "dft", "known_error": "On alloys and other crystals with few anions or none in our tests, it missed measured formation enthalpies by 0.05 eV per atom and volumes by 1.5% on average. Its competing phases and elements may have used any of our builds. Put on one zero, their energies agreed within 0.13 meV per atom in nine of ten, but about one magnetic run in fifty ended in another state."}, "notes": ["A learned potential took the relaxation's first steps, and DFT finished it. No distortion of lower symmetry was looked for, except any that an order of spins or orbitals brings, so the crystal may be unstable against one.", "The hull is built from a list of measured and predicted phases of these elements, in the same method. Most of those were relaxed by a learned potential and then loosely by DFT, which in a few left the potential's cell as it was.", "In our tests the cohesive energies of 22 transition metals missed by 0.4 eV per atom on average, and a compound carries its elements' errors in proportion.", "The states at the Fermi level are averaged over about 0.1 eV.", "A label such as Mg1 counts that element's sites, in the structure's order.", "The formation energy is relative to hcp Mg, fcc Cu and α-Ga.", "Our list of phases has no other structure of this formula, so none was compared."], "values": {"formation_energy_eV_per_atom": -0.139, "energy_above_hull_meV_per_atom": 94, "cohesive_energy_eV_per_atom": 3.07, "band_gap_eV": 0.0, "states_at_fermi_level_per_eV_per_atom": 0.24, "unenhanced_sommerfeld_coefficient_mJ_per_K2_per_mol_of_atoms": 0.56, "density_g_per_cm3": 5.39, "volume_Å3_per_atom": 15.96, "magnetic_order": "none", "dimensions_of_bonding": 3, "is_polar": false, "nearest_neighbours_Å": {"Cu–Cu": 2.41, "Cu–Ga": 2.42, "Mg–Cu": 2.67}, "neighbours": {"Mg1": "8 Cu (2 at 2.67, 4 at 2.92 and 2 at 3.10 Å) and 2 Ga at 3.04 Å", "Mg2": "6 Cu at 2.69 to 2.82 Å, 4 Ga (1 at 2.90, 1 at 2.92 and 2 at 3.00 Å) and 1 Mg at 2.93 Å", "Cu1": "2 Cu at 2.41 and 2.55 Å, 2 Ga at 2.45 Å and 6 Mg at 2.70 to 3.10 Å", "Cu2": "3 Ga (2 at 2.42 and 1 at 2.45 Å), 3 Cu (2 at 2.51 and 1 at 2.55 Å) and 4 Mg (1 at 2.67, 1 at 2.69 and 2 at 2.92 Å)", "Ga": "5 Cu (2 at 2.42 and 3 at 2.45 Å) and 5 Mg at 2.90 to 3.04 Å"}, "lowest_mixture_of_other_formulas": [{"formula": "Mg2Cu3Ga", "space_group": "P6_3/mmc", "share_of_atoms": 0.667, "formation_energy_eV_per_atom": -0.238, "structure_is_from": "Alexandria"}, {"formula": "MgCuGa", "space_group": "Cmcm", "share_of_atoms": 0.333, "formation_energy_eV_per_atom": -0.224, "structure_is_from": "our own calculations"}], "energy_above_that_mixture_meV_per_atom": 94}, "structure": {"cell": {"a": 9.109, "b": 4.13, "c": 7.728, "beta": 98.85}, "sites": [["Mg", "2a", 0, 0, 0], ["Mg", "4i", 0.3859, 0, 0.6144], ["Cu", "4i", 0.0922, 0, 0.6296], ["Cu", "4i", 0.2737, 0, 0.9166], ["Ga", "4i", 0.2993, 0, 0.2372]], "relaxed_in": "r²SCAN", "before_relaxation": {"source": "a calculated one from the Alexandria database", "space_group": "C2/m", "cell": {"a": 9.034, "b": 4.172, "c": 7.938, "beta": 98.24}, "sites": [["Mg", "2a", 0, 0, 0], ["Mg", "4i", 0.3824, 0, 0.6102], ["Cu", "4i", 0.0888, 0, 0.6312], ["Cu", "4i", 0.2782, 0, 0.9161], ["Ga", "4i", 0.303, 0, 0.2353]]}}, "notes_on_the_results": {"notes": ["No lower state came from starting with parallel spins."]}, "run_times": {"relaxation_and_ground_state": ["The learned potential PET-MAD, first guess at the structure, which DFT may not use (9 atoms): 13 s on 4 vCPUs (AMD EPYC).", "r²SCAN single point, 2 runs (9 atoms): 13 s (240 k-points, light settings) and 18 s (72 k-points, spin-polarised) on 4 vCPUs (Intel Xeon).", "r²SCAN single point, 3 runs (9 atoms): from 7 s (675 k-points) to 9 s (240 k-points, spin-polarised, light settings) on 16 vCPUs (AMD EPYC), summing to 24 s.", "r²SCAN relaxation, 2 runs (9 atoms): 14 s (288 k-points, 5 steps) and 23 s (675 k-points, 4 steps) on 16 vCPUs.", "r²SCAN single point with band energies (9 atoms, 300 k-points, bands at 432 k-points): 15 s on 16 vCPUs (AMD EPYC).", "Together these used 23 vCPU-minutes."]}}